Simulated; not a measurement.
{"formula": "Mg2Pt4Zn3", "space_group": "C2/m", "property": "orbital make-up of the electronic states", "method": {"name": "r²SCAN, with Löwdin's projections of the states", "program": "our DFT code", "known_error": "In our tests on 61 crystals, our DFT code and VASP agreed within 0.05 eV on a centre and 1 point on a share nine times in ten, but another choice of orbitals often changes a share by 10 to 60% of itself, and typically moves a centre by 0.1 eV, or by 0.3 for an early metal's d and 0.7 for a metal's p."}, "notes": ["Our DFT code projects the states on free atoms' orbitals, made orthogonal by Löwdin's method, and our own script averages over energy, so counts and shares are approximate.", "A shell's centre is the mean energy of the middle 80% of its filled states, over all its element's atoms, and its marks are the means around their 10% and 90% points. Its count includes its share of the bonds, so a formally empty shell has one too.", "In our tests against measurement (in arXiv:1505.05245 and arXiv:2007.11150), r²SCAN put the d states of Zn and Cd 1.6 to 3.2 eV too high.", "Energies are from the Fermi level, and states are counted down to −12 eV, or −17 for Zn 3d. A shell may have gaps between its marks, so its centre is a mean and needn't be a level. Weight in a distant band can pull a mark far out, and the centre too.", "Densities of states are of both spins, and are converged to about 5%, except beside narrow peaks and in dips. Those at the Fermi level are averaged over about 0.1 eV, so beside a steep edge they take in its tail.", "These states are calculated without spin–orbit coupling, which would split Pt 5d."], "caution": "Some of these results are doubtful; see the notes after them.", "structure": {"cell": {"a": 8.278, "b": 4.032, "c": 8.209, "beta": 103.72}, "sites": [["Mg", "4i", 0.3254, 0, 0.7815], ["Pt", "4i", 0.0182, 0, 0.3339], ["Pt", "4i", 0.3357, 0, 0.1119], ["Zn", "2a", 0, 0, 0], ["Zn", "4i", 0.3454, 0, 0.4435]], "relaxed_in": "r²SCAN", "starting_structure": "a calculated one from the Alexandria database"}, "values": {"filled_shells": {"Pt 5d": {"electrons_per_atom": 9.4, "centre_eV": -3.24, "lower_mark_eV": -5.4, "upper_mark_eV": -1.5}, "Zn 3d": {"electrons_per_atom": 10.0, "centre_eV": -7.39, "lower_mark_eV": -7.8, "upper_mark_eV": -6.6}}, "states_at_the_fermi_level_per_eV_per_atom": 0.27, "mean_states_per_eV_per_atom_in_ranges_from_the_fermi_level": {"−1.5 to 0 eV": 0.42, "−0.3 to 0 eV": 0.3, "0 to 0.3 eV": 0.26, "0 to 1.5 eV": 0.23}, "shares_at_the_fermi_level_percent": {"Pt 5d": 34, "Zn 3d": 1, "the rest": 65}, "states_at_the_fermi_level_per_eV_per_atom_of_its_element": {"Pt 5d": 0.2, "Zn 3d": 0.008}}, "ground_state": {"method": "r²SCAN", "program": "our DFT code", "energy_above_hull_meV_per_atom": 51, "magnetic_order": "none"}, "notes_on_the_results": {"notes": ["Within 1.5 eV of the Fermi level the density of states, per eV and atom and averaged over about 0.1 eV, is highest (0.77) at the lower end of that range. Within 1.5 eV of the Fermi level it is lowest (0.20) at +1.00 eV.", "The rest of the states lies in shells that aren't named, such as most elements' outer s, or in no orbital, as between the atoms. At the Fermi level it is so large that the named shells are a poor description. Most metals' empty p shells aren't projected on, so their neighbours' counts and shares take in part of that weight."]}, "run_times": {"this_property": ["Our DFT code, r²SCAN single point with density of states (9 atoms, 500 k-points, 2,916-point k-mesh for the density of states): 69 s on 16 vCPUs (Intel Xeon)."]}}